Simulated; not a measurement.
{"formula": "NaTl2PuCl6", "space_group": "P2_1/c", "property": "relaxed structure and formation energy", "method": {"name": "r²SCAN+U (U = 1 eV on Pu)", "program": "dft", "known_error": "On 18 oxides and halides of Np and Pu in our tests, each left out of the fit of its elements' energies, it missed measured formation enthalpies by 0.04 eV per atom on average, but, partly against estimated enthalpies, it put some halides 0.05 to 0.27 too low."}, "notes": ["A learned potential took the relaxation's first steps, and DFT finished it. No distortion of lower symmetry was looked for, except any that an order of spins or orbitals brings, so the crystal may be unstable against one.", "The values with spin–orbit coupling rest on a further run, with no atom moved and the spins started along c. All the others leave it out.", "The hull is built from a list of measured and predicted phases of these elements, in the same method. Most of those were relaxed by a learned potential and then loosely by DFT, which in a few left the potential's cell as it was.", "The energies of the metals with a U, and of O₂, F₂ and Cl₂, each have a shift that is fitted to measured formation enthalpies.", "The density takes Pu's mass number as 244.", "A label such as Cl1 counts that element's sites, in the structure's order.", "The formation energy is relative to bcc Na, hcp Tl, Pu's fitted energy and Cl₂'s fitted energy.", "Our list of phases has no other structure of this formula, so none was compared.", "The moments on plutonium are the spins alone, without the orbital moment, which opposes the spin and is usually as large or larger. The real moments on plutonium, and their order, may be quite different, or they may vanish. With five 5f electrons plutonium's real moment is about 1 μB at most, and with six it is zero, so a larger spin here doesn't mean a larger real moment.", "Plutonium has no stable isotope, so this crystal is radioactive.", "The formation energy isn't corrected for spin–orbit coupling.", "In our tests on NpO₂ and PuO₂, the gap in r²SCAN+U was 0.9 to 1.4 eV too narrow (against the measured gaps in McCleskey et al., J. Appl. Phys. 113, 013515, 2013).", "With spin–orbit coupling a gap in r²SCAN+U is usually too narrow, so it needn't be nearer the real one than the gap without.", "r²SCAN+U can choose the wrong magnetic order, or give one to a crystal that really has none."], "caution": "Some of these results are doubtful; see the notes after them.", "structure": {"cell": {"a": 7.293, "b": 7.744, "c": 12.741, "beta": 124.02}, "sites": [["Na", "2a", 0, 0, 0], ["Tl", "4e", 0.2241, 0.0726, 0.7475], ["Pu", "2d", 0.5, 0, 0.5], ["Cl", "4e", 0.1491, 0.1916, 0.4543], ["Cl", "4e", 0.2615, 0.7015, 0.4509], ["Cl", "4e", 0.3504, 0.024, 0.2514]], "relaxed_in": "r²SCAN+U (U = 1 eV on Pu)", "before_relaxation": {"source": "a calculated one from the Alexandria database", "space_group": "P2_1/c", "cell": {"a": 7.393, "b": 7.822, "c": 12.917, "beta": 124.35}, "sites": [["Na", "2a", 0, 0, 0], ["Tl", "4e", 0.2286, 0.0683, 0.75], ["Pu", "2d", 0.5, 0, 0.5], ["Cl", "4e", 0.1542, 0.1954, 0.4502], ["Cl", "4e", 0.2643, 0.7075, 0.4523], ["Cl", "4e", 0.3529, 0.0314, 0.2542]]}}, "values": {"formation_energy_eV_per_atom": -1.887, "energy_above_hull_meV_per_atom": 23, "band_gap_eV": 2.04, "gap_is_direct": false, "least_direct_gap_eV": 2.05, "density_g_per_cm3": 4.95, "volume_Å3_per_atom": 29.82, "magnetic_order": "ferromagnetic", "kind_of_order_is_decided_in_this_method": false, "net_moment_μB_per_formula_unit": 5.0, "band_gap_with_spin_orbit_eV": 1.8, "dimensions_of_bonding": 3, "is_polar": false, "nearest_neighbours_Å": {"Pu–Cl": 2.72, "Na–Cl": 2.77, "Tl–Cl": 3.18}, "neighbours": {"Na": "6 Cl (2 at 2.77, 2 at 2.79 and 2 at 2.82 Å) [NaCl₆ octahedron]", "Tl": "8 Cl at 3.18 to 3.70 Å [1 more Cl at 4.26 Å]", "Pu": "6 Cl (4 at 2.72 and 2 at 2.75 Å) [PuCl₆ octahedron]", "Cl1": "1 Pu at 2.72 Å, 1 Na at 2.82 Å and 3 Tl (1 at 3.22, 1 at 3.49 and 1 at 3.58 Å)", "Cl2": "1 Pu at 2.75 Å, 1 Na at 2.79 Å and 3 Tl (1 at 3.24, 1 at 3.46 and 1 at 3.70 Å)", "Cl3": "1 Pu at 2.72 Å, 1 Na at 2.77 Å and 2 Tl at 3.18 and 3.25 Å"}, "lowest_mixture_of_other_formulas": [{"formula": "Tl2PuCl5", "space_group": "Pnma", "share_of_atoms": 0.8, "formation_energy_eV_per_atom": -1.865, "structure_is_from": "Alexandria"}, {"formula": "NaCl", "space_group": "Fm-3m", "share_of_atoms": 0.2, "formation_energy_eV_per_atom": -2.086, "structure_is_from": "the Materials Project"}], "energy_above_that_mixture_meV_per_atom": 23}, "notes_on_the_results": {"notes": ["Through its 6 Cl, Na shares faces with 2 Tl, edges with 4 Tl, and corners with 2 Tl and 6 Pu. Through its 8 Cl, Tl shares faces with 1 Na and 1 Pu, edges with 2 Na, 4 Tl and 2 Pu, and corners with 1 Na, 6 Tl and 1 Pu. Through its 6 Cl, Pu shares faces with 2 Tl, edges with 4 Tl, and corners with 6 Na and 2 Tl.", "The magnetic order is undecided, since the lowest states are too close to rank with confidence. The spins lie 7.3 Å or more apart and hardly couple, so they would be paramagnetic at all but the lowest temperatures.", "Occupations of the f shells' natural orbitals, out of 1 for each spin, with U = 1 eV on Pu: Pu, majority 1.00, 0.99 × 4, 0.07 × 2 and minority 0.04 × 3, 0.02, 0.01 × 2, 0.00. These 5f orbitals are found without spin–orbit coupling, which would mix them, so the real states are combinations of them.", "The electrons with a U may settle in several states, and this is the lowest that a search found in this cell.", "The band gap is indirect, from Γ to the zone-boundary point k = (0.5, 0, 0). Both edges of the gap belong to the majority spin. The least direct gap within one spin lies at the zone-boundary point k = (0.5, 0, 0). Here k is in the reciprocal axes of the conventional cell."]}, "run_times": {"relaxation_and_ground_state": ["The learned potential PET-OMat, first guess at the structure, which DFT may not use (20 atoms): 12 s on 4 vCPUs (AMD EPYC).", "r²SCAN+U single point, 7 runs (20 atoms, spin-polarised): from 53 s (12 k-points, light settings) to 9.8 min (18 k-points) on 4 vCPUs (Intel Xeon), summing to 18 min.", "r²SCAN+U single point, 5 runs (spin-polarised, light settings): from 20 s (20 atoms, 12 k-points) to 42 s (40 atoms, 8 k-points) on 16 vCPUs (Intel Xeon), summing to 2.6 min.", "r²SCAN+U search for the lowest filling of the orbitals, 2 runs (20 atoms, 4 k-points, spin-polarised, light settings): 69 s to 5.9 min each on 4 vCPUs (Intel Xeon).", "r²SCAN+U relaxation, 4 runs (spin-polarised): from 4.5 min (20 atoms, 72 k-points, 2 steps) to 27 min (40 atoms, 36 k-points, 2 steps) on 16 vCPUs (Intel Xeon), summing to 44 min.", "r²SCAN+U single point with band energies, 3 runs (20 atoms, spin-polarised): from 45 s (12 k-points, bands at 18 k-points) to 2.3 min (72 k-points, bands at 55 k-points) on 16 vCPUs (Intel Xeon), summing to 4.5 min.", "r²SCAN+U+SOC single point with band energies, 2 runs (20 atoms, 12 k-points): 6.7 min (bands at 18 k-points) and 31 min (with a search for the band edges over many further k-points) on 16 vCPUs (Intel Xeon).", "Together these used 26 vCPU-hours."]}}